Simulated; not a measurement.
{"formula": "BiNi2SnO6", "space_group": "R3", "property": "surface energy and work function", "of": {"face": "(1 0 -1 1)", "terminations": ["O, with Ni at 0.45 Å, O at 1.06 Å and O at 1.42 Å beneath it as cut", "Bi, with O at 0.34 Å beneath it as cut"]}, "method": {"name": "r²SCAN on a slab", "program": "dft", "known_error": "In our r²SCAN tests on four faces of Fe and Ni, work functions were 0.25 to 1.0 eV too low, and Fe's mean surface energy matched measurement; other magnets' are untested."}, "notes": ["The slab was started in the crystal's magnetic order, and no other was tried at the face.", "The surface stress is rough: in our test on one face of a metal, it went from 0.8 to 1.9 N/m with the mesh and the thickness.", "The moments are sizes, for each element's outermost atoms, however deep those lie. Each is within a sphere whose radius is about 0.4 of its atom's shortest bond, so a change in that bond at the face changes the value by that alone.", "The cut breaks 11.4 Bi–O (2.22 to 2.34 Å) and 11.4 Ni–O (2.01 to 2.11 Å) bonds per nm², for the two new faces together.", "The slab's two sides differ, so its energy and stress are their means, and any pair of numbers is in the order of the terminations.", "The slab's atoms weren't shaken in DFT, so any distortion that orders the orbitals at the face may have been missed. In our tests with a U on six faces whose ions have a choice of orbitals, shaking lowered two surface energies, by 12 and 23%.", "The slab is bare and stoichiometric. A learned potential (PET-OMat) chose its cut and starting positions, from which r²SCAN relaxed it, with its middle held. A reconstruction may have been missed, and no other thickness was tried.", "The values leave out spin–orbit coupling.", "The remaining notes are on the crystal's structure and ground state.", "Without a U, r²SCAN can turn an insulating oxide or halide with moments into a metal.", "r²SCAN can give a metal moments that are too large, or that the real one lacks, and can choose the wrong order."], "caution": "Some of these results are doubtful; see the notes after them.", "values": {"mean_surface_energy_J_per_m2": 1.1, "work_function_eV": [7.0, 3.32], "mean_tensile_surface_stress_averaged_over_directions_N_per_m": 0.1, "outer_atoms_move_out_from_slab_middle_A": [{"O": -0.23}, {"Bi": 0.01}], "moment_within_spheres_of_topmost_atoms_μB": [{"Ni": 0.84}, {"Ni": 1.51}], "their_moment_within_spheres_in_the_crystal_μB": [{"Ni": 1.53}, {"Ni": 1.65}]}, "structure": {"cell": {"a": 5.334, "c": 14.111}, "sites": [["Bi", "3a", 0, 0, 0], ["Ni", "3a", 0, 0, 0.2113], ["Ni", "3a", 0, 0, 0.7157], ["Sn", "3a", 0, 0, 0.509], ["O", "9b", 0.0294, 0.3531, 0.7843], ["O", "9b", 0.0704, 0.7122, 0.2803]], "relaxed_in": "r²SCAN", "starting_structure": "a calculated one from the Alexandria database", "slab": {"atoms": 60, "thickness_A": 13.2, "surface_cell": {"a": 5.33, "b": 9.9, "gamma": 90.0}}}, "ground_state": {"method": "r²SCAN", "program": "dft", "energy_above_hull_meV_per_atom": 103, "magnetic_order": "antiferromagnetic"}, "notes_on_the_results": {"notes": ["In r²SCAN+U (U = 2.4 eV on Ni) the crystal has a gap of 0.16 eV. Here it's relaxed and cut without the U, which our slabs keep only for closed shells, or for magnets with a clear gap. The slab's d or f electrons may still have settled in other orbitals than the crystal's, which isn't checked directly.", "Another cut of this face gives 1.17 J/m², as the mean of its two sides."]}, "run_times": {"this_property": ["The learned potential PET-OMat, first guess at the structure, which DFT may not use (20 atoms): 7 s on 4 vCPUs (AMD EPYC).", "The learned potential PET-OMat, screening and relaxations of candidate slabs, 4 runs: from 74 s (at most 96 atoms, 1 face) to 4.2 min (at most 138 atoms, 6 faces) on 16 vCPUs (AMD EPYC), summing to 9.7 min.", "r²SCAN relaxation in a fixed cell, 4 runs (spin-polarised, cell with vacuum): from 2.0 min (40 atoms, 49 k-points, 8 steps) to 12 min (60 atoms, 28 k-points, 9 steps) on 16 vCPUs (Intel Xeon), summing to 32 min.", "r²SCAN single point, 7 runs (spin-polarised): from 2.4 min (40 atoms, 121 k-points, cell with vacuum) to 9.9 min (60 atoms, 66 k-points, cell with vacuum) on 16 vCPUs (Intel Xeon), summing to 39 min.", "r²SCAN single point with band energies (60 atoms, 66 k-points, bands at 22 k-points, spin-polarised, cell with vacuum): 11 min on 16 vCPUs (Intel Xeon).", "Together these used 24 vCPU-hours.", "These runs were for 4 cuts of its faces together."]}}